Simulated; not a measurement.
{"formula": "Ca5Ag4Al", "space_group": "P4/mmm", "property": "electric field gradients and quadrupole couplings", "method": {"name": "r²SCAN", "program": "dft", "known_error": "In our tests on 74 crystals, 83 quadrupole couplings of various elements lay typically 10% from the measured ones, and within 25% four times in five, though small ones can be far off."}, "notes": ["The gradients are for atoms at rest. Vzz is the tensor's principal value of largest size. A coupling is the size of eQVzz/h, for the isotope's tabulated quadrupole moment Q (Stone, IAEA, INDC(NDS)-0833, 2021). A site's number counts its element's sites in the structure's order."], "caution": "Some of these results are doubtful; see the notes after them.", "structure": {"cell": {"a": 3.662, "c": 18.766}, "sites": [["Ca", "1a", 0, 0, 0], ["Ca", "2g", 0, 0, 0.1982], ["Ca", "2g", 0, 0, 0.3979], ["Ag", "2h", 0.5, 0.5, 0.0984], ["Ag", "2h", 0.5, 0.5, 0.299], ["Al", "1d", 0.5, 0.5, 0.5]], "relaxed_in": "r²SCAN", "starting_structure": "a calculated one from the Alexandria database"}, "values": {"sites": {"Ca1": {"Vzz_1e21_V_per_m2": null}, "Ca2": {"Vzz_1e21_V_per_m2": -0.29, "asymmetry": 0.0, "isotope": "43Ca", "quadrupole_coupling_size_MHz": 0.289, "highest_NQR_line_MHz": 0.062}, "Ca3": {"Vzz_1e21_V_per_m2": 0.11, "asymmetry": 0.0, "isotope": "43Ca", "quadrupole_coupling_size_MHz": 0.113, "highest_NQR_line_MHz": 0.024}, "Ag1": {"Vzz_1e21_V_per_m2": 0.82, "asymmetry": 0.0}, "Ag2": {"Vzz_1e21_V_per_m2": -2.44, "asymmetry": 0.0}, "Al": {"Vzz_1e21_V_per_m2": -1.52, "asymmetry": 0.0, "Vzz_axis": "along c", "isotope": "27Al", "quadrupole_coupling_size_MHz": 5.39, "highest_NQR_line_MHz": 1.62}}}, "ground_state": {"method": "r²SCAN", "program": "dft", "energy_above_hull_meV_per_atom": 42, "magnetic_order": "none"}, "notes_on_the_results": {"notes": ["In 10²¹ V/m², Vzz comes out as −0.2 (asymmetry 0.00) at Ca1. That isn't given as a value, since it changes much with the k-points.", "At Al, a coarser mesh of k-points changes the gradient by 7%.", "By Löwdin's projections, Al's p orbital along the axis of Vzz holds 1.02 electrons, and the two across it 0.75 each on average. These counts move charge from anions to cations, so they compare only between sites with like neighbours, and to about 0.03 electron. In our tests such counts followed large changes of a gradient, but not always those of about 10%.", "At Ca2, Ca3, Ag1 and Ag2, a coarser mesh of k-points may change the gradient by up to a quarter, or by 0.04 × 10²¹ V/m² where it is small."]}, "run_times": {"this_property": ["r²SCAN single point with electric field gradients, 2 runs (10 atoms): 10 s (864 k-points) and 16 s (1,452 k-points) on 16 vCPUs (AMD EPYC).", "r²SCAN single point (10 atoms, 392 k-points): 33 s on 4 vCPUs (AMD EPYC).", "Together these used 9.1 vCPU-minutes."]}}